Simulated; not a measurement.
{"formula": "Cs2Gd4Cu4S9", "space_group": "C2/m", "property": "magnetic ground state among collinear orders", "method": {"name": "r²SCAN", "program": "dft", "known_error": "On compounds whose moments are Gd's in our tests, it told rightly whether a magnet has a net moment or is an antiferromagnet in 74 of 88, and gave a net moment to 14 of the 68 antiferromagnets. Its competing phases and elements may have used any of our builds. Put on one zero, their energies agreed within 0.13 meV per atom in nine of ten, but about one magnetic run in fifty ended in another state."}, "notes": ["The moments are spins alone, and a site's is that within a sphere whose radius is about 0.4 of its atom's shortest bond.", "A label such as Gd1 counts that element's sites, in the structure's order."], "caution": "Some of these results are doubtful; see the notes after them.", "structure": {"cell": {"a": 14.094, "b": 3.998, "c": 16.351, "beta": 108.05}, "sites": [["Cs", "4i", 0.0286, 0, 0.7676], ["Gd", "4i", 0.2293, 0, 0.6016], ["Gd", "4i", 0.3467, 0, 0.9466], ["Cu", "4i", 0.2397, 0, 0.218], ["Cu", "4i", 0.4304, 0, 0.5378], ["S", "2a", 0, 0, 0], ["S", "4i", 0.1415, 0, 0.4276], ["S", "4i", 0.2925, 0, 0.0965], ["S", "4i", 0.3334, 0, 0.7751], ["S", "4i", 0.3966, 0, 0.3832]], "relaxed_in": "r²SCAN", "starting_structure": "a calculated one from the Open Quantum Materials Database"}, "values": {"magnetic_order": "antiferromagnetic", "kind_of_order_is_decided_in_this_method": true, "net_moment_μB_per_formula_unit": 0.0, "site_moments_μB": {"Gd1": [6.95, -6.95], "Gd2": [6.96, -6.96]}, "list_of_orders": [{"order": "the ground state's order (spins opposed in none of the Gd1–Gd1 pairs at 4.00 Å, all at 4.07 Å, all of the Gd2–Gd2 pairs at 4.13 Å, all of the Gd1–Gd2 pairs at 5.36 Å, all of the Gd2–Gd2 pairs at 5.75 Å and all of the Gd1–Gd1 pairs at 6.29 Å)", "energy_meV_per_magnetic_atom": -3.3}, {"order": "spins opposed in all of the Gd1–Gd1 pairs at 4.00 Å, half at 4.07 Å, none of the Gd2–Gd2 pairs at 4.13 Å, all of the Gd1–Gd2 pairs at 5.36 Å, all of the Gd2–Gd2 pairs at 5.75 Å and all of the Gd1–Gd1 pairs at 6.29 Å", "energy_meV_per_magnetic_atom": -2.8}, {"order": "spins opposed in all of the Gd1–Gd1 pairs at 4.00 Å, half at 4.07 Å, none of the Gd2–Gd2 pairs at 4.13 Å, all of the Gd1–Gd2 pairs at 5.36 Å, all of the Gd2–Gd2 pairs at 5.75 Å and none of the Gd1–Gd1 pairs at 6.29 Å", "energy_meV_per_magnetic_atom": -2.8}, {"order": "parallel spins", "energy_meV_per_magnetic_atom": 0}]}, "ground_state": {"method": "r²SCAN", "program": "dft", "energy_above_hull_meV_per_atom": 6}, "notes_on_the_results": {"notes": ["By their coarse meshes of k-points, the list's energies can be several meV off.", "Spins are parallel out to 4.00 Å, and opposed in all of the Gd1–Gd1 pairs at 4.07 Å and in all of the Gd2–Gd2 pairs at 4.13 Å. The spins form alternating (1 0 −1) layers, 2.8 to 3.3 Å apart. The pairs that S bridges at over 140° are Gd–S–Gd at 5.36 Å (153°) and 5.75 Å (180°), all opposed.", "This is the lowest state found from 26 collinear starts. The list's distances and energies, per Gd, are from rougher runs with fewer k-points, on the structure relaxed from parallel spins. With the full k-points, and relaxed only where that promised a gain, this state lies 3.3 meV per Gd below parallel spins. Relaxing this order promised next to no gain, so its structure is the one to which the parallel start relaxed. The list leaves out further states, from −2.7 up.", "At its size, the gap in r²SCAN is typically 20 to 40% too narrow, by our tests, and can be under half the real one."]}}